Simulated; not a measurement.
{"step": "SiH3Cl* → SiH3* + Cl*", "face": "NbSi₂(10-12)", "about": "Part of a network of reactions for the thermal atomic layer deposition of NbSi2 on itself. The slab was cut from the crystal at rev-vdW-DF2's lattice (a = 4.810, c = 6.607 Å), and is 7.6 Å thick, with its lowest 52% of atoms held and Si outermost. In rev-vdW-DF2 it had the lowest surface energy, by only 1 to 3%, of 24 endings of 6 low-index faces that aren't polar, each in its smallest cell, at chemical potentials midway between those of the film's equilibria with its two neighbouring solids. In rev-vdW-DF2's tests of this slab with Cl, CO and an adatom, a finer k-mesh than the energies' moved an energy of adsorption by up to 0.006 eV (0.5%), a wider cell (where the site was the same) by 0.01 eV (1.0%), and more held layers by 0.03 eV (2.5%), where the percentages are of those energies' mean size.", "method": "Plane-wave PAW DFT in our DFT code. rev-vdW-DF2 made the structures and vibrations, from starts that learned potentials proposed, and r²SCAN+rVV10, optB88-vdW and RPBE are single points on those structures. optB88-vdW is close kin to rev-vdW-DF2, so their agreement shows little, and RPBE has no dispersion, so it binds large fragments too weakly. A star marks what is adsorbed. Each fragment is alone in its cell on a clean face, where a film that grows is crowded and rough. Energies are electronic, with no zero-point energy unless they say so. The slab is Nb27Si60, with its lowest 45 atoms held, in a cell of 1.53 nm² by 22.5 Å, with a dipole correction. Its k-mesh is 2×2 shifted for structures and 3×3 shifted for energies, which are extrapolated from a Gaussian smearing of 0.2 eV. Each energy had a search for lower electronic states. rev-vdW-DF2's also tested for a magnet, and the other methods have spin only where it found one. Wavenumbers are with the slab held still, so by the reduced mass the stretch of a bond to one of its atoms is too low, by up to about half where that atom is much the lighter. Reactants and products are each at their lowest found, and apart, from runs that aren't among those timed here. For a metal complex that any cycle doses, a whole silane, H2, O2, O3 and N2O, that is only among the forms in which it lands from the gas. Free molecules and solids were relaxed in rev-vdW-DF2 too, in cells and meshes of their own, and each method has one cutoff for them and the slab. Atoms count as bonded within 1.22 times the sum of their covalent radii plus 0.1 Å, and hollows of different stacking aren't told apart.", "search": "The learned potential PET-MAD began 18 scans and 40 guesses with the bonds half made, and refined the lowest, which it also tried at 24 other places. Another learned potential climbed from 32 copies of the lowest tops. DFT tried 2 of the lowest paths, and a lower one may exist. Moves between sites and conformers are taken to be faster than the step. One calculator jumped between all these structures, which is the likely cause of any warning on its trajectory's energy.", "known_errors": ["Against 15 barriers of small molecules on Ru, Rh, Ir and NiAl, derived from measurements (three are those of functionals that match molecular beams, one of them RPBE), the mean absolute error was 0.41 eV (46% of the mean size) in rev-vdW-DF2, 0.50 (55%) in r²SCAN+rVV10, 0.35 (39%) in optB88-vdW and 0.16 (18%) in RPBE. On average rev-vdW-DF2 put the 7 from the gas 0.56 eV (77%) too low, the 5 splittings on the surface 0.29 eV (31%) too low and the 3 recombinations 0.28 eV (22%) too high. In rev-vdW-DF2, 29 differences between them of over 0.2 eV (0.87 on average) were 58% off, and 86% had the right sign. So rev-vdW-DF2 missed our pass mark (0.2 eV and 25%, with differences under 50% off and 85% right in sign). RPBE met it. Trends between faces are barely tested. No measured case had a halogen, a precursor or a large ligand, or was on Mo or a silicide.", "A random 162 steps were searched again on PET-MAD alone, about three times as hard and from another seed. In rev-vdW-DF2 its top was over 0.1 eV lower (about 14% of a typical barrier) in 24, and that much higher in 11. Only 10 of the lower ones were converged saddles that lead to the products, and those were at most 0.5 eV lower.", "As a test of the program alone, VASP made r²SCAN+rVV10 single points on the same structures for 1099 steps of smaller fragments without spin. Its barriers differed from our DFT code's by a mean 0.004 eV (0.6% of their mean size), and by at most 0.03."], "outcome": "The top is a saddle that was converged on DFT's forces, with a negative curvature along its mode. DFT relaxations from its two sides gave the structures before and after it. Those could stop at 0.05 eV/Å, so either may be a shelf and no true minimum.", "top_above_the_reactants_eV": {"rev-vdW-DF2": 0.22, "r²SCAN+rVV10": 0.23, "optB88-vdW": 0.28, "RPBE": 0.24, "range": "0.06 eV, 25% of their mean size (0.06 eV without RPBE)"}, "top_above_the_free_molecule_eV": {"rev-vdW-DF2": -0.78, "r²SCAN+rVV10": -0.8, "optB88-vdW": -0.57, "RPBE": 0.02, "range": "0.82 eV, 151% of their mean size (0.23 eV without RPBE)", "signs": "too near zero to tell"}, "reaction_energy_eV": {"rev-vdW-DF2": -0.61, "r²SCAN+rVV10": -0.7, "optB88-vdW": -0.69, "RPBE": -0.53, "range": "0.17 eV, 27% of their mean size (0.09 eV without RPBE)", "signs": "agree"}, "rates": {"about": "By transition-state theory, at kT/h over the highest in free energy of the top and the two sides, with no tunnelling, diffusion or count of equivalent paths. Where two fragments meet, a constant is per site, and is to be multiplied by both coverages. The adsorbate's atoms vibrate harmonically on a rigid slab, with imaginary modes and those under 50 cm⁻¹ raised to that, which understates the entropy of what is loosely bound.", "°C": [200, 300, 400], "forward": {"rev-vdW-DF2_zero_point_change_to_the_top_eV": -0.02, "rev-vdW-DF2_prefactor_over_the_top_at_300_°C_per_s": "2.1e+12", "log10_rate_constant_per_s": {"rev-vdW-DF2": [10.1, 10.5, 10.8], "r²SCAN+rVV10": [10.0, 10.4, 10.7], "optB88-vdW": [9.5, 10.0, 10.4], "RPBE": [10.0, 10.4, 10.7], "range": [0.6, 0.5, 0.4], "range_without_RPBE": [0.6, 0.5, 0.4]}}, "backward": {"rev-vdW-DF2_zero_point_change_to_the_top_eV": -0.03, "rev-vdW-DF2_prefactor_over_the_top_at_300_°C_per_s": "2.8e+12", "log10_rate_constant_per_s": {"rev-vdW-DF2": [4.0, 5.4, 6.5], "r²SCAN+rVV10": [2.9, 4.5, 5.7], "optB88-vdW": [2.5, 4.2, 5.4], "RPBE": [4.6, 6.0, 7.0], "range": [2.1, 1.8, 1.6], "range_without_RPBE": [1.5, 1.2, 1.1]}}, "from_the_gas": {"about": "Of an ideal gas that is trapped at every collision, and then either leaves or takes this step, on 15 sites a nm².", "collisions_per_site_and_s_at_10_Pa": [9900.0, 9000.0, 8300.0], "log10_chance_per_collision": {"rev-vdW-DF2": [0.0, 0.0, 0.0], "r²SCAN+rVV10": [0.0, 0.0, 0.0], "optB88-vdW": [0.0, -0.1, -0.3], "RPBE": [-4.6, -4.5, -4.4], "range": [4.6, 4.5, 4.4], "range_without_RPBE": [0.0, 0.1, 0.3]}}}, "in_rev-vdW-DF2": {"apart": {"SiH3Cl*": "Si to 2 Nb and 1 Si; H to 1 Nb (×2)", "Cl*": "Cl to 1 Nb and 1 Si", "SiH3*": "Si to 1 Nb and 1 Si; H to 1 Nb"}, "along_the_path": {"before": {"eV_against_the_top_on_the_structures_mesh": -0.16, "parting_Si1–Cl5_Å": 2.12, "bonded": "Si to 2 Nb and 1 Si; H to 1 Nb (×2)"}, "top": {"eV_against_the_top_on_the_structures_mesh": 0.0, "parting_Si1–Cl5_Å": 2.53, "bonded": "Si to 2 Nb and 1 Si; H to 1 Nb (×2); Cl to 1 Si"}, "after": {"eV_against_the_top_on_the_structures_mesh": -0.8, "parting_Si1–Cl5_Å": 4.2, "bonded": "Si to 2 Nb and 2 Si; H to 1 Nb (×2); Cl to 1 Nb and 1 Si"}}, "at_the_top": {"bonds_to_the_slab_Å": {"Si1–Nb(s)": [2.58, 2.6], "Si1–Si(s)": [2.71], "H3–Nb(s)": [1.91], "H4–Nb(s)": [1.9], "Cl5–Si(s)": [2.29]}, "own_bonds_Å": {"Si1–H2": 1.49, "Si1–H3": 1.68, "Si1–H4": 1.72, "Si1–Cl5": 2.53}, "bader_charge_e": -0.86, "bader_charges_e": {"Si1": 1.5, "H2": -0.61, "H3": -0.55, "H4": -0.51, "Cl5": -0.68}, "work_function_eV": {"clean": 4.98, "with_it": 4.87}, "d_band_centre_of_the_bonded_atoms_when_clean_eV": 0.62, "largest_move_of_a_slab_atom_Å": 0.14, "wavenumbers_cm-1": "115i 87 122 167 237 309 565 583 635 692 959 1184 1415 1443 2169", "structure_Å": "Si1 0.00 0.00 1.11; H2 -0.73 -0.19 2.39; H3 1.16 -1.21 1.24; H4 -0.38 1.65 0.79; Cl5 1.92 1.18 2.25; Nb(s) -0.18 1.36 -1.08; Nb(s) 1.19 -1.49 -0.66; Si(s) 2.29 0.93 0.01"}}, "run_times": ["a search for a fragment's poses with the learned potential PET-MAD (92 atoms): 336 s on 16 vCPUs (AMD EPYC).", "a search for a step's saddles with the learned potential PET-MAD (92 atoms): 671 s on 16 vCPUs (AMD EPYC).", "rev-vdW-DF2 search for a saddle and its ends in our DFT code, with the learned potential PET-MAD choosing the steps, 2 runs (92 atoms): 279 to 4,084 s each on 16 vCPUs (AMD EPYC).", "rev-vdW-DF2 relaxation of a slab in our DFT code (87 atoms): 33 s on 16 vCPUs (AMD EPYC).", "rev-vdW-DF2 single point on a slab in our DFT code, with a search for lower electronic states, 3 runs (87 to 92 atoms): 16 to 268 s each on 16 vCPUs (AMD EPYC).", "r²SCAN+rVV10 single point on a slab in our DFT code, with a search for lower electronic states, 2 runs (87 to 92 atoms): 126 to 290 s each on 16 vCPUs (AMD EPYC, Intel Xeon).", "optB88-vdW single point on a slab in our DFT code, with a search for lower electronic states, 2 runs (87 to 92 atoms): 36 to 69 s each on 16 vCPUs (AMD EPYC).", "RPBE single point on a slab in our DFT code, with a search for lower electronic states, 2 runs (87 to 92 atoms): 31 to 49 s each on 16 vCPUs (AMD EPYC).", "searches for saddles and their ends with a learned potential, and not DFT (92 atoms): 20 s on one shared H100.", "rev-vdW-DF2 force constants of an adsorbate by finite differences in our DFT code (92 atoms): 550 s on 16 vCPUs (AMD EPYC)."]}